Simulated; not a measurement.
{"formula": "Zr2Co0.25Ir0.75", "space_group": "I4/mcm", "property": "random alloy", "of": {"alloy": "Zr2Co1-xIrx", "x": 0.75}, "method": {"name": "r²SCAN on a special quasirandom cell of 48 atoms, at 0 K and without the entropy of mixing", "program": "The DFT code, and icet 4.0 for the arrangement", "known_error": "We have no test on such alloys, and in our tests on eight alloys of two metals, the mixing energy missed the measured or fitted one by 17 meV per atom on average, and by 48 in Cu–Au."}, "notes": ["In our tests on metals, r²SCAN made strong magnets' moments 14% too large on average, and gave moments to many that have no magnetic order, which can also shift a mixing energy.", "The cell holds only 4 Co atoms, so it is a rough stand-in for a random alloy.", "The distances are means over each shared site's 10 nearest atoms.", "r²SCAN puts the magnetic metals Cr, Fe and Co too low in energy beside many of their compounds, so one that has been made can seem unstable, most of all where that element is among its competing phases. In our tests, the formation energies of CoSb, Co₂P, Zr₂Co, HfCo₂, FeGe, FeSi and Cr₃Si lay about 0.1 to 0.2 eV per atom above measured ones, but those of Pt's alloys with Cr or Fe (CrPt₃, FePt, FePt₃ and Fe₃Pt) lay about as far below."], "values": {"mixing_energy_meV_per_atom": 0.1, "interaction_parameter_eV_per_shared_site": 0.001, "formation_energy_eV_per_atom": -0.59, "net_spin_moment_μB_per_atom": 0.0, "mean_sizes_of_spin_moments_in_atomic_spheres_μB": {"Co": 0.89}, "density_g_per_cm3": 9.47, "volume_Å3_per_atom": 19.95, "volume_above_vegards_law_percent": 0.2, "mean_nearest_neighbour_distances_Å": {"Zr–Co": 2.75, "Zr–Ir": 2.8, "Co–Co": 2.79, "Co–Ir": 2.83, "Ir–Ir": 2.89}}, "structure": {"cell": {"a": 6.466, "c": 5.725}, "sites": [["Zr", "8h", 0.1736, 0.6736, 0], [{"Co": 0.25, "Ir": 0.75}, "4a", 0, 0, 0.25]], "relaxed_in": "r²SCAN", "starting_structure": "one between the relaxed Zr2Co and Zr2Ir, both begun in the structure of Zr2Co, which is a measured one from the Crystallography Open Database"}, "ground_state": {"method": "r²SCAN", "program": "dft", "energy_above_hull_meV_per_atom": 36}, "notes_on_the_results": {"notes": ["Among measured and predicted phases the hull is of Zr2Ir (Pnma), ZrCo (Pm-3m) and Zr, and lies 36 meV per atom below the end members in this structure, from which the mixing energy is taken.", "The mixing energy takes the end members on the cell's own k-points, and would be 0.2 meV per atom with them on their usual meshes. In our tests on small cells of metals, the k-points left errors of up to 4 meV per atom in the mixing energy.", "The cell's spins were started in the antiferromagnetic order that was found for Zr2Co. No other start was tried, so a lower state may exist, and a real alloy's spins may be disordered. The mixing energy is taken from each end member's own lowest state, which for Zr2Ir has no moments.", "The structure is the supercell's average, in Zr2Co's symmetry, and the atoms lie up to 0.08 Å from its sites. A learned potential took the relaxation's first steps, and DFT finished it.", "The formation energy is relative to ω-Zr (lower in r²SCAN than its usual form), fcc Ir and ferromagnetic fcc Co (lower in r²SCAN than its usual form)."]}, "run_times": {"this_property": ["r²SCAN single point, 7 runs: from 6 s (6 atoms, 5×5×5 k-mesh, spin-polarised) to 36 s (12 atoms, 256 k-points, spin-polarised, light settings) on 4 vCPUs (AMD EPYC), summing to 2.3 min.", "r²SCAN single point, 7 runs (spin-polarised): from 11 s (12 atoms, 256 k-points, light settings) to 32 s (24 atoms, 128 k-points, light settings) on 16 vCPUs (AMD EPYC), summing to 2.6 min.", "r²SCAN relaxation, 2 runs (spin-polarised, 5 steps): 6 s (6 atoms, 7×7×7 k-mesh) and 25 s (12 atoms, 180 k-points) on 16 vCPUs (AMD EPYC).", "r²SCAN single point with band energies (12 atoms, 384 k-points, bands at 193 k-points, spin-polarised): 45 s on 16 vCPUs (AMD EPYC).", "The learned potential PET-MAD, first guess at the structure, which DFT may not use (6 atoms): 17 s on 4 vCPUs (AMD EPYC).", "r²SCAN single point, 15 runs: from 9 s (6 atoms, 7×7×7 k-mesh, light settings) to 43 s (6 atoms, 7×7×7 k-mesh, spin-polarised, light settings) on 4 vCPUs (Intel Xeon), summing to 5.9 min.", "r²SCAN single point, 5 runs (spin-polarised): from 11 s (12 atoms, 180 k-points, light settings) to 36 min (48 atoms, 5×5×5 k-mesh) on 16 vCPUs (Intel Xeon), summing to 37 min.", "r²SCAN relaxation (6 atoms, 7×7×7 k-mesh, 7 steps): 21 s on 4 vCPUs (Intel Xeon).", "r²SCAN relaxation (48 atoms, 4×4×4 k-mesh, spin-polarised, 5 steps): 29 min on 16 vCPUs (Intel Xeon).", "r²SCAN single point with band energies (6 atoms, 7×7×7 k-mesh, bands at 163 k-points): 24 s on 4 vCPUs (Intel Xeon).", "The learned potential PET-OMat, relaxations of the shaken end members, with the choice of their supercell (48 atoms): 19 s on 4 vCPUs (Intel Xeon).", "icet and the learned potential PET-OMat, search for a special quasirandom structure, and its relaxation to start DFT from (48 atoms): 22 s on 4 vCPUs (Intel Xeon).", "Together these used 19 vCPU-hours.", "Its runs, timed or not, include those on its pure end members."]}}